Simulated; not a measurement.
{"formula": "LiScCr2O8", "space_group": "I-4m2", "property": "orbital make-up of the electronic states", "method": {"name": "r²SCAN, with Löwdin's projections of the states", "program": "our DFT code", "known_error": "In our tests on 61 crystals, our DFT code and VASP agreed within 0.05 eV on a centre and 1 point on a share nine times in ten, but another choice of orbitals often changes a share by 10 to 60% of itself, and typically moves a centre by 0.1 eV, or by 0.3 for an early metal's d and 0.7 for a metal's p."}, "notes": ["Our DFT code projects the states on free atoms' orbitals, made orthogonal by Löwdin's method, and our own script averages over energy, so counts and shares are approximate.", "A shell's centre is the mean energy of the middle 80% of its filled states, over all its element's atoms, and its marks are the means around their 10% and 90% points. Its count includes its share of the bonds, so a formally empty shell has one too.", "What a shell has below the lowest energy that is counted, as in the 2s bands of N, O and F, is left out, so its count can be short.", "Energies are from the valence-band top, and states are counted down to −12 eV. A shell may have gaps between its marks, so its centre is a mean and needn't be a level. Weight in a distant band can pull a mark far out, and the centre too.", "The shares of the highest filled and the lowest empty state are means over any states that are degenerate with them. Those within 0.3 eV can differ, since a flatter band nearby can outweigh that state.", "The rest of the states lies in shells that aren't named, such as most elements' outer s, or in no orbital, as between the atoms. Most metals' empty p shells aren't projected on, so their neighbours' counts and shares take in part of that weight.", "The d shell of Sc is wide enough to take in part of the neighbours' states, so its weight in the filled states can be too high.", "The remaining notes are on the crystal's structure and ground state.", "The gap in r²SCAN is typically 20 to 30% too narrow, by our tests."], "structure": {"cell": {"a": 6.799, "c": 5.966}, "sites": [["Li", "2a", 0, 0, 0], ["Sc", "2c", 0, 0.5, 0.25], ["Cr", "2b", 0, 0, 0.5], ["Cr", "2d", 0, 0.5, 0.75], ["O", "8i", 0.1949, 0, 0.6605], ["O", "8i", 0.3129, 0, 0.0764]], "relaxed_in": "r²SCAN", "starting_structure": "a calculated one from the Alexandria database"}, "values": {"filled_shells": {"Sc 3d": {"electrons_per_atom": 1.1, "centre_eV": -2.91, "lower_mark_eV": -4.6, "upper_mark_eV": -1.0}, "Cr 3d": {"electrons_per_atom": 3.9, "centre_eV": -3.92, "lower_mark_eV": -4.7, "upper_mark_eV": -2.6}, "O 2p": {"electrons_per_atom": 4.7, "centre_eV": -2.31, "lower_mark_eV": -4.4, "upper_mark_eV": -0.5}}, "shares_within_0.3_eV_of_the_valence_band_top_percent": {"O 2p": 98, "the rest": 1}, "shares_within_0.3_eV_of_the_conduction_band_bottom_percent": {"Cr 3d": 52, "O 2p": 27, "Sc 3d": 16, "the rest": 5}, "shares_of_the_highest_filled_state_percent": {"O 2p": 100}, "shares_of_the_lowest_empty_state_percent": {"Cr 3d": 53, "O 2p": 22, "Sc 3d": 20, "the rest": 5}}, "ground_state": {"method": "r²SCAN", "program": "our DFT code", "energy_above_hull_meV_per_atom": 10, "magnetic_order": "none"}, "run_times": {"this_property": ["Our DFT code, r²SCAN single point with density of states (12 atoms, 6×6×6 k-mesh, 13×13×13 k-mesh for the density of states): 26 s on 16 vCPUs (Intel Xeon)."]}}